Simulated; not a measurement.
{"formula": "LaMg", "space_group": "Pm-3m", "property": "relaxed structure and ground state", "method": {"name": "vdW-DF3-opt2", "program": "VASP 6.6.1", "in_general": "The crystal is relaxed with density functional theory in VASP, a plane-wave PAW code, using vdW-DF3-opt2, a nonlocal van der Waals functional, with spin. DFT starts from a learned potential's guess (PET-MAD or PET-OMat) where that lies near the starting structure, and from the starting structure too where the guess goes far. A few collinear magnetic orders are tried wherever a moment survives, and the relaxation keeps the starting symmetry unless such an order lowers it. All this is at 0 K, for perfectly ordered crystals, without zero-point energy, spin–orbit coupling or a Hubbard U. VASP gives the energies, forces and stresses, and our own optimiser moves the atoms and the cell, with the stress corrected for the finite cutoff."}, "values": {"volume_Å3_per_atom": 30.31, "density_g_per_cm3": 4.47, "formation_energy_eV_per_atom": -0.099, "band_gap_eV": 0.0, "magnetic_order": "none"}, "structure": {"cell": {"a": 3.928}, "sites": [["La", "1a", 0, 0, 0], ["Mg", "1b", 0.5, 0.5, 0.5]], "relaxed_in": "vdW-DF3-opt2", "starting_structure": "a measured one from the Crystallography Open Database", "before_relaxation": {"space_group": "Pm-3m", "cell": {"a": 3.97}, "sites": [["La", "1a", 0, 0, 0], ["Mg", "1b", 0.5, 0.5, 0.5]]}}, "measured": ["Measured at an unlisted temperature: a = 3.970 Å (Iandelli and Palenzona, Journal of the Less-Common Metals 9, 1, 1965; COD 1523871). The relaxed volume is 3.1% smaller."], "notes_on_the_results": {"notes": ["Relaxed LaMg: space group Pm-3m, 2 atoms in the primitive cell, 30.31 Å³ per atom, 4.47 g/cm³", "Neighbours: La has 8 Mg at 3.40 Å and 6 La at 3.93 Å. Mg has 8 La at 3.40 Å [cube]. The shortest Mg–Mg distance is 3.93 Å.", "Formation energy: −0.099 eV per atom, from double hcp La (space group P6_3/mmc) and hcp Mg (space group P6_3/mmc).", "Magnetism: no moments. No lower state came from starting with parallel spins.", "Band gap (vdW-DF3-opt2): none, so it is a metal. The density of states at the Fermi level, averaged over about 0.1 eV, is 1.07 per eV per atom."]}, "run_times": {"this_calculation": ["VASP, vdW-DF3-opt2 single point, 3 runs (2 atoms, light settings): from 9 s (686 k-points) to 22 s (686 k-points, spin-polarised) on 16 vCPUs (AMD EPYC), summing to 48 s.", "The learned potential PET-OMat, finite-difference Hessian to precondition DFT's relaxation, 2 runs (2 atoms): 16 to 17 s each on 4 vCPUs (AMD EPYC).", "VASP, vdW-DF3-opt2 relaxation, 2 runs (2 atoms, 3 steps): 40 s (686 k-points) and 71 s (2,048 k-points) on 16 vCPUs.", "VASP, vdW-DF3-opt2 single point with band energies (2 atoms, 686 k-points, bands at 85 k-points): 18 s on 16 vCPUs (AMD EPYC).", "Together these used 49 vCPU-minutes."]}}